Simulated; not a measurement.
{"formula": "PtCu5", "space_group": "C2/m", "property": "Bader charges", "method": {"name": "r²SCAN, with Bader's analysis of the density", "program": "our DFT code", "known_error": "In our tests on over 100 crystals, our DFT code's and VASP's mean charges of an element differed by 0.01 e in the median, and by about 0.3 e at most, in perchlorates, where our DFT code's match a calculation with all the electrons."}, "notes": ["Sites are numbered by element in the order of the structure's list, and are given only where an element's atoms differ by 0.05 e or more.", "A Bader charge is not an oxidation state: in a salt it's usually smaller, and in an alloy it also counts how the atoms share the space.", "Our own script averages the atoms' charges, and gives any maximum of the density on a bond between two like atoms of a non-metal or metalloid to those atoms.", "Electrons between the atoms, as in an electride, count as an atom's unless the density has a maximum there.", "The values leave out spin–orbit coupling."], "values": {"mean_charges_e": {"Pt": -0.72, "Cu": 0.14}, "charges_of_unlike_sites_e": {"Cu1": 0.12, "Cu2": 0.12, "Cu3": 0.18}, "mean_basin_volumes_Å3": {"Pt": 17.7, "Cu": 11.1}}, "structure": {"cell": {"a": 8.102, "b": 3.674, "c": 5.164, "beta": 108.05}, "sites": [["Pt", "2a", 0, 0, 0], ["Cu", "2c", 0, 0, 0.5], ["Cu", "4i", 0.3295, 0, 0.6606], ["Cu", "4i", 0.3346, 0, 0.1751]], "relaxed_in": "r²SCAN", "starting_structure": "a calculated one from the Alexandria database"}, "ground_state": {"method": "r²SCAN", "program": "our DFT code", "energy_above_hull_meV_per_atom": 10, "magnetic_order": "none"}, "run_times": {"this_property": ["Our DFT code, r²SCAN single point with Bader charges (6 atoms, 1,280 k-points): 41 s on 4 vCPUs (AMD EPYC)."]}}